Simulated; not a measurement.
{"series": "HfO2 with 2n Gd on cation sites and n anion vacancies, in a cell of 32 formula units, as a (111) film at -2% strain", "what_changes": "the number n", "about": "These values are gathered from the members' own records, and the series may have further members that aren't given here. A pair of members is compared in the methods that have both. The methods disagree on it if two put it in opposite orders, each by more than any stated margin, and it's otherwise too close to tell if one is within that margin. Signs are counted likewise. A percentage is null where the mean size is within the margin. Agreement between methods doesn't show that they're right.", "quantities": [{"quantity": "the monoclinic (P2₁/c) phase's energy over that of the polar phase in the film's named orientation, in meV per formula unit"}, {"quantity": "the tetragonal (P4₂/nmc) phase's energy over that of the polar phase in the film's named orientation, in meV per formula unit"}, {"quantity": "the best-oriented polar phase's energy over that of the polar phase in the film's named orientation, in meV per formula unit"}, {"quantity": "the polar phase's gap, in eV", "methods_and_checks": ["DFT, from structures that the learned potential PET-MAD proposed. Each semilocal functional has its own relaxations, and any other method is a single point on those of r²SCAN+rVV10. A film is a bulk cell, strained from its own composition's stress-free polar phase. The gap counts a defect's level. The nearest checks against measurements follow. The HSE06 gap, against a film of Hf0.5Zr0.5O2: 6% too high on 1 value (mark 10%). This met our marks."], "agreement": {"margin": 0.03, "all methods": {"on_each_pair's_order": {"agree": 3, "disagree": 0}}, "r²SCAN against r²SCAN+rVV10": {"on_each_pair's_order": {"agree": 3, "disagree": 0}, "mean_difference": 0.0567, "mean_absolute_difference_as_percent_of_the_mean_size": 1.3}, "PBEsol against r²SCAN+rVV10": {"on_each_pair's_order": {"agree": 3, "disagree": 0}, "mean_difference": -0.473, "mean_absolute_difference_as_percent_of_the_mean_size": 10.9}, "LDA against r²SCAN+rVV10": {"on_each_pair's_order": {"agree": 3, "disagree": 0}, "mean_difference": -0.507, "mean_absolute_difference_as_percent_of_the_mean_size": 11.7}, "HSE06 against r²SCAN+rVV10": {"on_each_pair's_order": {"agree": 3, "disagree": 0}, "mean_difference": 1.15, "mean_absolute_difference_as_percent_of_the_mean_size": 26.6}}}, {"quantity": "the barrier to uniform reversal by the tetragonal structure, in meV per formula unit"}, {"quantity": "the barrier to uniform reversal across the cation planes, in meV per formula unit"}, {"quantity": "the barrier on the lowest free path found, in meV per formula unit"}, {"quantity": "the polarisation that reverses by the tetragonal structure, in μC/cm²", "methods_and_checks": ["DFT, from structures that the learned potential PET-MAD proposed. Each semilocal functional has its own relaxations, and any other method is a single point on those of r²SCAN+rVV10. A film is a bulk cell, strained from its own composition's stress-free polar phase. The nearest checks against measurements follow, for r²SCAN+rVV10. The polarisation by the tetragonal route, against spontaneous ones inferred from Y-doped HfO2 films: 12% off on 3 values (mark 20%). This met our marks. That polarisation, against √3 times the remanent one of (111) HfO2 films with Ce, Y or Zr: 2.1 times as large on 5 values (mark 20%); the changes are 46% off; 2 of 2 go the right way. This missed our marks. A remanent value counts only the part of a film that is polar and switches."], "agreement": {"margin": 0.3, "all methods": {"on_each_pair's_order": {"agree": 1, "disagree": 0}}, "r²SCAN against r²SCAN+rVV10": {"on_each_pair's_order": {"agree": 1, "disagree": 0}, "mean_difference": -1.8, "mean_absolute_difference_as_percent_of_the_mean_size": 3.3}, "PBEsol against r²SCAN+rVV10": {"on_each_pair's_order": {"agree": 1, "disagree": 0}, "mean_difference": 0.25}, "LDA against r²SCAN+rVV10": {"on_each_pair's_order": {"agree": 1, "disagree": 0}, "mean_difference": 2.4, "mean_absolute_difference_as_percent_of_the_mean_size": 4.4}}}, {"quantity": "the polarisation that reverses across the cation planes, in μC/cm²", "methods_and_checks": ["DFT, from structures that the learned potential PET-MAD proposed. Each semilocal functional has its own relaxations, and any other method is a single point on those of r²SCAN+rVV10. A film is a bulk cell, strained from its own composition's stress-free polar phase. The nearest checks against measurements follow, for r²SCAN+rVV10. The polarisation by the tetragonal route, against spontaneous ones inferred from Y-doped HfO2 films: 12% off on 3 values (mark 20%). This met our marks. That polarisation, against √3 times the remanent one of (111) HfO2 films with Ce, Y or Zr: 2.1 times as large on 5 values (mark 20%); the changes are 46% off; 2 of 2 go the right way. This missed our marks. A remanent value counts only the part of a film that is polar and switches."], "agreement": {"margin": 0.3, "all methods": {"on_each_pair's_order": {"agree": 2, "disagree": 0, "too_close_to_tell": 1}}, "r²SCAN against r²SCAN+rVV10": {"on_each_pair's_order": {"agree": 3, "disagree": 0}, "mean_difference": 1.07, "mean_absolute_difference_as_percent_of_the_mean_size": 1.6}, "PBEsol against r²SCAN+rVV10": {"on_each_pair's_order": {"agree": 2, "disagree": 0, "too_close_to_tell": 1}, "mean_difference": 0.2, "mean_absolute_difference_as_percent_of_the_mean_size": 0.6}, "LDA against r²SCAN+rVV10": {"on_each_pair's_order": {"agree": 2, "disagree": 0, "too_close_to_tell": 1}, "mean_difference": 0.333, "mean_absolute_difference_as_percent_of_the_mean_size": 1.1}}}]}